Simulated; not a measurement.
{"formula": "MnC10O2N8H8", "space_group": "P-1", "property": "lattice thermal conductivity", "of": {"temperature_K": 300}, "method": {"name": "the phonons' Boltzmann equation with three-phonon, four-phonon and isotope scattering but none by spins, and wave-like tunnelling between branches, on forces from r²SCAN+rVV10", "program": "The DFT code, phono3py 4.13 and FourPhonon 1.3, with our own scripts for the force constants", "known_error": "In our tests near 300 K, some in PBEsol, crystals that were too anharmonic for this method or had imaginary modes came out at 0.3 to 4 times the measured value."}, "notes": ["The forces are those of the antiferromagnetic state that was calculated, at 0 K. Heat that the spins carry is left out, and so is their scattering of phonons. That scattering would lower the lattice's part, above all where the spins are disordered. In our test at 300 K, MnF₂, MnO and MnTe, and NiO and Fe₂O₃ with a U, came out at 0.7 to 1.4 times their measured conductivities, but Cr₂O₃ at 3.4 times.", "An element's sites are numbered in the order in which the structure lists them.", "Wavevectors q are in the reciprocal axes of the conventional cell.", "The remaining notes are on the crystal's structure and ground state.", "Without a U, the gap in r²SCAN+rVV10 of a compound with moments on an open d shell can be several times too narrow.", "r²SCAN+rVV10 can choose the wrong magnetic order, or give one to a crystal that really has none."], "caution": "Some of these results are doubtful; see the notes after them.", "structure": {"cell": {"a": 6.227, "b": 7.045, "c": 7.578, "alpha": 70.08, "beta": 81.09, "gamma": 89.63}, "sites": [["Mn", "1a", 0, 0, 0], ["C", "2i", 0.136, 0.488, 0.3414], ["C", "2i", 0.1798, 0.3936, 0.522], ["C", "2i", 0.2569, 0.8792, 0.6408], ["C", "2i", 0.2786, 0.4841, 0.1678], ["C", "2i", 0.289, 0.915, 0.3266], ["O", "2i", 0.0968, 0.3122, 0.846], ["N", "2i", 0.0483, 0.4049, 0.6781], ["N", "2i", 0.1979, 0.9095, 0.7824], ["N", "2i", 0.2563, 0.977, 0.1695], ["N", "2i", 0.3382, 0.8319, 0.4947], ["H", "2i", 0.1881, 0.4283, 0.0813], ["H", "2i", 0.4136, 0.3879, 0.2064], ["H", "2i", 0.3234, 0.3082, 0.5487], ["H", "2i", 0.342, 0.6373, 0.081]], "relaxed_in": "r²SCAN+rVV10", "starting_structure": "a measured one from the Crystallography Open Database"}, "values": {"conductivity_W_per_m_K": null}, "ground_state": {"method": "r²SCAN+rVV10", "program": "dft", "energy_above_hull_meV_per_atom": 371, "magnetic_order": "antiferromagnetic"}, "notes_on_the_results": {"notes": ["The conductivity isn't settled, since the calculation gives its phonons a mean width of 37.5% of their frequencies, counting none as over 100%, which is too wide for the method, whose limit is 8%. That width may be the method's error, since the crystal has stiff bonds, with phonons up to 3210 cm⁻¹, and where such bonds swing, as in a molecular ion, this method can overstate four-phonon scattering. Without four-phonon scattering, whose calculated rates are unsure once they are so high, the mean width would be 3.3%. The fitted force constants give no imaginary phonon.", "Much of the heat would pass by tunnelling between modes, which this method overestimates in a crystal of weakly bound layers, chains or molecules. The solution itself came to 1.73 W/(m K), as a mean over directions. That and the figures below may be far off, and count as no values. In our tests, crystals that were too anharmonic mostly came out at 0.4 to 0.9 times their measured conductivities, but CuI at 4 times. The force constants were fitted to the forces in 70 randomly displaced supercells, with Born charges found by perturbation theory with PBEsol+U, on the crystal as relaxed in that, with a U of 3.9 eV on Mn.", "By direction, the solution came to 1.54 W/(m K) along a, 1.60 along b and 2.13 along c, and its principal values are 1.22, 1.60 and 2.36. The lowest lies 22° from the normal to b and c. The lowest isn't settled, since much of it is tunnelling between modes, which this method overestimates across weakly bound layers or chains.", "The heat capacity is 1.84 MJ/(m³ K). In displacements as large as classical thermal motion's, the cubic forces are 15% of the harmonic ones. The strongest bonds set that figure, which says little of a loosely held atom. Over all the modes, most of which carry little heat, the phonons' widths are on average 37.5% of their frequencies, and would be 3.3% without four-phonon scattering. Four-phonon collisions make 62% of the scattering of those that carry the heat.", "Half of the heat is carried by phonons below 41 cm⁻¹, and nine tenths below 106, in a spectrum that reaches 3210 and whose widest gap runs from 2297 to 3024. Half is carried by free paths of over 3.0 nm, in modes that hold 0.72% of the heat capacity. Half is carried by phonons that are faster than 2.3 km/s, and half by those that live longer than 1.2 ps. These medians follow whichever modes still carry the heat, so more scattering can raise them.", "By frequency, in steps of 25 cm⁻¹ from zero, the shares of the heat are 20, 45, 13, 11, 3, 2, 0, 1, 0 and 1%, with 5% above 250. By branch, counted from the lowest at each wavevector, the first 6 carry 24, 25, 22, 3, 5 and 5%, and the other 81 together 15%.", "These are the 8 modes with the largest shares of the heat on this mesh of 175 wavevectors, each with its number of equivalent wavevectors, its frequency, speed and lifetime, and their joint share: branch 3 at q = (0, 1/5, 0), ×2, 41 cm⁻¹, 4.2 km/s, 3.6 ps, 8.5%; branch 3 at q = (1/7, 0, 0), ×2, 28 cm⁻¹, 3.7 km/s, 3.6 ps, 4.7%; branch 1 at q = (1/7, 0, 0), ×2, 11 cm⁻¹, 2.7 km/s, 6.6 ps, 4.6%; branch 2 at q = (1/7, 0, 0), ×2, 16 cm⁻¹, 2.1 km/s, 8.5 ps, 3.6%; branch 2 at q = (1/7, 0, 1/5), ×2, 28 cm⁻¹, 2.4 km/s, 4.0 ps, 2.6%; branch 2 at q = (0, 0, 1/5), ×2, 26 cm⁻¹, 2.8 km/s, 2.7 ps, 2.5%; branch 2 at q = (0, 1/5, 1/5), ×2, 28 cm⁻¹, 2.5 km/s, 3.0 ps, 2.3%; branch 1 at q = (0, 1/5, 0), ×2, 19 cm⁻¹, 2.3 km/s, 3.2 ps, 2.3%. The modes nearest Γ also stand for the longer waves that the mesh misses, so their shares, and those of the lowest frequencies, depend on the mesh. The four-phonon rates are sampled at random, so the lifetime and share of a mode that is scattered mostly that way can be far off.", "It would be 41% higher without four-phonon scattering, the same with one isotope of each element, and the same by relaxation times. Tunnelling between modes gives 87% of it, or 1.5 W/(m K), which is left out of the shares of the heat above. Our own correction for the longest sound waves, which phono3py's mesh samples poorly, gives 3% of the conductivity. In grains of 100 nm, whose walls scatter every phonon, it is 1.71 W/(m K), or 99% as much. That includes 1.5 W/(m K) of tunnelling, which was calculated again with the walls' scattering added to the modes' widths. Of the heat in those grains, tunnelling aside, half is carried below 41 cm⁻¹ and nine tenths below 111, and the lowest three branches carry 70%. Tunnelling isn't calculated again for the mean values without four-phonon scattering and with one isotope of each element, but is held at 1.5 W/(m K).", "By the fitted force constants, the lowest optical mode at Γ is 57 cm⁻¹, with 50% of its kinetic energy on N (27% on N2 and 18% on N3) and 37% on C (15% on C4); and the lowest mode of the waves that double the cell, at q = (1/2, 0, 0), is 25 cm⁻¹, with 35% of its kinetic energy on C, 33% on N (11% on N3) and 19% on Mn. Under 40 cm⁻¹ the fit can be off by tens of cm⁻¹, and can hide a weak instability. A mode can be low because its atoms are heavy, so these shares needn't show which atom is held most loosely.", "At 300 K its phonons are strongly damped. Heat then also shifts their frequencies, which is left out, and can change the value by a third or more. The widths and the four-phonon share may be too high, and the conductivity too low, since the crystal has stiff bonds, with phonons up to 3210 cm⁻¹, and where such bonds swing, as in a molecular ion, this method can overstate four-phonon scattering. Hydrogen's zero-point motion is large, and its effect on the force constants is left out. In our test, r²SCAN gave LiH 1.5 times its measured conductivity, and NaH 3 times a pressed pellet's.", "In its harmonic spectrum, by frozen waves, a mode at Γ or on the zone's boundary is too soft, beside the calculation's noise, to be sure of its frequency or that it's real.", "The remaining notes are on the crystal's structure and ground state.", "Its volume ends 7% smaller than in the measured structure from which it began. The calculation leaves out thermal and zero-point expansion."]}, "run_times": {"this_property": ["Drawing of randomly displaced supercells: 11 s on 4 vCPUs (Intel Xeon).", "r²SCAN+rVV10 single point, 74 runs (spin-polarised): from 30 s (174 atoms, 3 k-points) to 3.1 min (290 atoms, 2×2×2 k-mesh) on 16 vCPUs (AMD EPYC), summing to 86 min.", "PBEsol+U single point (58 atoms, 24 k-points, spin-polarised): 14 s on 16 vCPUs (AMD EPYC).", "PBEsol+U relaxation, 3 runs (58 atoms, spin-polarised): from 17 s (18 k-points, 2 steps) to 2.0 min (24 k-points, 19 steps) on 16 vCPUs (AMD EPYC), summing to 3.2 min.", "PBEsol+U single point with band energies, 3 runs (58 atoms, 75 k-points, spin-polarised): from 47 s (bands at 30 k-points) to 2.0 min (bands at 96 k-points) on 16 vCPUs (AMD EPYC), summing to 4.0 min.", "PBEsol+U DFPT permittivity and Born charges with their ground state (58 atoms, 24 k-points, further k-points of its own for the field's response, spin-polarised): 1.9 min on 16 vCPUs (AMD EPYC).", "phono3py and FourPhonon, phonon Boltzmann transport with three-phonon scattering and randomly sampled four-phonon processes, after a fit of force constants to given forces (29 atoms, 175 three-phonon q-points): 23 min on 32 vCPUs (AMD EPYC).", "Together these used 38 vCPU-hours."]}}